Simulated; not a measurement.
{"material": "amorphous Hf₆₆Ba₁₈Al₁₆ oxide", "nominal_atomic_percent": {"Al": 5.84, "Ba": 6.57, "Hf": 24.09, "O": 63.5}, "how_its_cells_were_made": "The learned potential PET-MAD-S 1.6 cooled 6 melts of about 101 atoms (starting temperature 4300 to 4500 K) at 95 to 99 K/ps, with its pressure corrected to DFT's, to 45% of their starting temperature, and then to 300 K in a few ps. VASP, in r²SCAN+rVV10 without spin, then relaxed each glass's atoms and volume at 0 K. Springs kept the hot anions from pairing. So fast a quench leaves more disorder than a real glass has, and the composition may really crystallise or unmix.", "cell": "Number 6 of 6. One cell's values scatter about the glass's.", "atoms_in_the_cell": {"Al": 6, "Ba": 7, "Hf": 25, "O": 66}, "structure": {"method": "A learned potential's quench, last relaxed in r²SCAN+rVV10 by our DFT code.", "cubic_cell_side_angstrom": 11.256, "positions_angstrom": {"Al": [[9.59, 5.83, 7.71], [0.85, 5.41, 9.76], [5.9, 10.64, 1.47], [5.19, 8.41, 10.6], [9.03, 8.92, 7.08], [6.16, 9.4, 6.19]], "Ba": [[8.82, 6.39, 10.93], [7.59, 2.24, 0.54], [0.12, 9.07, 9.32], [10.3, 10.42, 1.51], [0.21, 5.9, 3.26], [8.83, 2.79, 4.7], [7.94, 8.4, 3.24]], "Hf": [[11.12, 9.14, 4.85], [5.09, 2.47, 3.01], [3.47, 10.15, 8.11], [6.81, 5.19, 2.62], [2.81, 10.96, 1.25], [3.24, 4.79, 8.35], [1.32, 1.69, 3.64], [10.1, 3.14, 9.39], [7.6, 9.9, 10.3], [7.71, 0.8, 7.66], [4.82, 1.64, 10.24], [6.7, 3.91, 8.04], [2.4, 7.22, 0.38], [3.6, 1.89, 6.62], [0.07, 0.48, 6.62], [6.0, 6.98, 7.77], [0.79, 3.75, 6.47], [4.37, 10.88, 4.34], [10.9, 2.42, 0.97], [4.16, 7.93, 3.23], [2.72, 7.72, 6.1], [2.62, 3.31, 0.88], [4.89, 4.96, 11.0], [1.63, 1.76, 9.36], [4.52, 4.96, 5.51]], "O": [[6.66, 5.15, 0.66], [10.96, 1.42, 10.36], [6.58, 0.48, 9.54], [4.74, 0.29, 0.49], [11.25, 2.34, 7.86], [3.78, 6.61, 4.7], [5.77, 0.5, 2.93], [9.7, 1.71, 2.26], [8.54, 10.17, 8.38], [2.61, 6.0, 9.86], [7.32, 8.22, 6.79], [1.44, 0.06, 8.3], [2.65, 1.34, 11.08], [0.2, 11.2, 4.58], [0.51, 6.63, 11.08], [0.19, 3.16, 4.57], [2.67, 4.21, 5.75], [4.81, 8.74, 7.17], [1.28, 5.26, 7.92], [10.65, 8.51, 3.06], [3.13, 9.1, 4.7], [3.17, 5.15, 0.98], [10.37, 5.15, 9.21], [7.03, 3.15, 2.83], [0.87, 3.58, 1.96], [9.21, 8.95, 5.29], [2.31, 2.96, 7.89], [2.74, 0.12, 3.3], [7.65, 11.0, 0.87], [4.45, 7.06, 0.08], [4.54, 1.78, 4.84], [1.94, 9.35, 0.47], [7.9, 5.56, 8.33], [5.86, 6.95, 2.86], [0.99, 3.64, 10.4], [2.16, 8.75, 7.71], [3.58, 3.5, 10.07], [10.2, 4.72, 6.48], [6.56, 8.13, 9.49], [9.41, 0.94, 6.55], [3.79, 11.12, 6.32], [10.87, 9.84, 6.89], [8.6, 5.85, 2.87], [6.05, 3.22, 9.87], [3.01, 2.59, 2.77], [6.29, 5.46, 6.4], [5.71, 9.27, 4.5], [5.13, 4.4, 3.73], [1.74, 1.63, 5.79], [3.81, 1.03, 8.62], [9.8, 7.54, 7.87], [9.59, 3.64, 0.04], [6.56, 11.04, 6.45], [2.49, 7.3, 2.34], [3.93, 6.33, 7.17], [1.0, 0.85, 1.7], [7.03, 2.49, 6.7], [6.23, 9.14, 0.52], [5.3, 5.52, 9.09], [8.35, 2.6, 8.84], [0.9, 7.47, 5.35], [4.71, 3.59, 7.26], [4.8, 2.98, 0.95], [4.08, 9.51, 9.85], [4.34, 9.75, 2.23], [9.21, 9.0, 10.91]]}}, "density": {"method": "The volume that VASP's r²SCAN+rVV10 gave after the learned potential's quench.", "known_error": "It was 4% from the measured density (root mean square) in 45 oxide glasses and dense films.", "g_per_cm3": 7.73}, "thermal_conductivity": {"method": "Calculated by the harmonic theory of Allen and Feldman, in r²SCAN+rVV10 without spin, by our plane-wave PAW DFT code. That relaxed the cell's atoms again at its volume, to 0.003 eV/Å, and found its force constants by perturbation theory, at 500 eV and Γ. They were interpolated to 4×4×4 wavevectors, with the long-ranged forces of the Born charges. A mode's diffusivity sums its couplings to the others by the heat flux, and we gave that sum's delta function a Gaussian's standard deviation of 1.1 meV, which is four spacings of the lower half of the modes. The modes have Bose–Einstein statistics, and the structure is frozen at every temperature. Anharmonicity, the long free paths of sound waves, any electrons' heat and a film's interfaces are left out.", "known_error": "It usually reads low, and it failed its check on films. For about 55 bulk oxide glasses at room temperature, it gave a median 0.8 of the measured value, and 0.65 to 1.1 for eight in ten. About a quarter of those were measured as diffusivities, which we multiplied by our own heat capacities. For 19 oxide and nitride films the median was 0.8 too, but that range was 0.5 to 1.6, and it predicted the changes between one laboratory's films no better than assuming none. In–Zn and In–Ga–Zn oxides read 0.45 to 0.75, and no oxide of Hf or Zr could be checked. Other temperatures are nearly unchecked, and the cold values can be much lower still, as Si₃N₄'s was at 100 K.", "at_300_k_w_per_m_k": 0.678, "along_x_y_and_z_at_300_k_w_per_m_k": [0.68, 0.695, 0.66], "by_temperature_w_per_m_k": {"100 K": 0.342, "150 K": 0.465, "200 K": 0.559, "250 K": 0.628, "300 K": 0.678, "400 K": 0.742, "500 K": 0.777, "600 K": 0.799}}, "dielectric_response": {"method": "Perturbation theory in r²SCAN+rVV10 by our DFT code, on a shifted 2×2×2 mesh, with the ions' part from the harmonic modes at Γ. One soft mode can dominate that part in a cell.", "known_error": "These weren't themselves checked against measurements. In 356 oxide cells both constants were a median 2% above those of a method in VASP, whose static constant erred by about 25% against measured oxides. That one was 1.6 to 1.8 times too high for five of nine films with much La or Zr, and only 0.4 to 0.6 of the four highest measured constants, those of Nb₂O₅, SrTa₂O₆, LaLuO₃ and a bismuth borate.", "electronic_dielectric_constant": 3.86, "static_dielectric_constant": 15.8, "mean_born_charges_e": {"Al": 2.86, "Ba": 2.82, "Hf": 4.65, "O": -2.32}}, "run_times": ["r²SCAN+rVV10 relaxation, perturbation theory with a field and Allen–Feldman sums in our DFT code (104 atoms): 864 s on 16 vCPUs (AMD EPYC)."]}